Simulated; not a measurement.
{"formula": "C26H20N2", "space_group": "C2", "property": "spin–orbit splittings at the band edges", "method": {"name": "r²SCAN with spin–orbit coupling", "program": "dft", "known_error": "In our tests on 11 semiconductors with no atom heavier than tellurium, r²SCAN's split-off energies were typically 5% under the measured ones (in Carrier and Wei, arXiv:cond-mat/0403409), while its gaps are usually too narrow, and its spin splittings have had only one test against measurement (Sakano et al., arXiv:1205.3005)."}, "notes": ["The bands, and so the gap, were made self-consistent with spin–orbit coupling, with no atom moved.", "Coordinates of k are in the reciprocal axes of the conventional cell."], "caution": "The crystal's structure or ground state is in some doubt; see the notes after the results.", "values": {"r²SCAN_gap_without_the_coupling_eV": 1.84, "r²SCAN_gap_with_the_coupling_eV": 1.84, "valence_top_at": "near k = (0.03, 0.47, −0.5)", "conduction_bottom_at": "near k = (0.03, 0.47, −0.5)", "valence_spin_splitting_meV": 0, "valence_spin_splitting_coefficient_α_eV_Å": "under 0.05", "conduction_spin_splitting_meV": 0}, "structure": {"cell": {"a": 19.692, "b": 8.742, "c": 5.22, "beta": 101.27}, "sites": [["C", "2a", 0, 0, 0], ["C", "2a", 0, 0.1608, 0], ["C", "4c", 0.0278, 0.411, 0.1238], ["C", "4c", 0.0414, 0.2494, 0.1968], ["C", "4c", 0.0425, 0.9269, 0.2148], ["C", "4c", 0.0804, 0.0137, 0.4138], ["C", "4c", 0.0809, 0.175, 0.408], ["C", "4c", 0.106, 0.6404, 0.6497], ["C", "4c", 0.1089, 0.5447, 0.4365], ["C", "4c", 0.1645, 0.666, 0.8402], ["C", "4c", 0.1723, 0.476, 0.4218], ["C", "4c", 0.2087, 0.1312, 0.9706], ["C", "4c", 0.2282, 0.5997, 0.8247], ["C", "4c", 0.2306, 0.5031, 0.6136], ["H", "4c", 0.0443, 0.8028, 0.2206], ["H", "4c", 0.057, 0.6921, 0.6663], ["H", "4c", 0.1112, 0.9558, 0.5803], ["H", "4c", 0.1124, 0.2375, 0.5667], ["H", "4c", 0.1608, 0.7395, 1.0049], ["H", "4c", 0.1622, 0.0829, 0.0232], ["H", "4c", 0.1758, 0.4042, 0.2556], ["H", "4c", 0.2009, 0.2543, 0.9394], ["H", "4c", 0.2145, 0.0838, 0.7824], ["H", "4c", 0.2208, 0.9487, 0.4016], ["N", "4c", 0.0518, 0.5362, 0.2315]], "relaxed_in": "r²SCAN+rVV10", "starting_structure": "a measured one from the Crystallography Open Database"}, "ground_state": {"method": "r²SCAN+rVV10", "program": "dft", "energy_above_hull_meV_per_atom": 180, "magnetic_order": "none"}, "notes_on_the_results": {"notes": ["Without the coupling, neither edge is a threefold level that lies clear of the other bands, so no split-off energy is given.", "Spins at the valence edge: the band's two branches lie within 1 meV of each other. Near the zone-boundary point k = (0.5, 0.5, −0.5) they have no splitting that is linear in k, or one with a coefficient under 0.05 eV Å.", "Spins at the conduction edge: the band's two branches lie within 1 meV of each other. The edge lies 0.155 Å⁻¹ from the zone-boundary point k = (0.5, 0.5, −0.5), where time reversal makes them meet, and 1.0 meV lower than the band there. That is more than the splitting, so the edge has been moved by something else, and no linear coefficient describes it.", "The remaining notes are on the crystal's structure and ground state.", "Its volume ends 8% smaller and its cell's c ends 6% shorter than in the measured structure from which it began. The calculation leaves out thermal and zero-point expansion.", "In our tests on crystals of molecules, so narrow a gap in r²SCAN+rVV10 was typically 25 to 40% narrower than HSE06's, which may itself be too narrow."]}, "run_times": {"this_property": ["r²SCAN single point, 2 runs (48 atoms): 8 s (24 k-points) and 16 s (105 k-points) on 16 vCPUs (AMD EPYC).", "r²SCAN single point with band energies, 2 runs (48 atoms, 24 k-points): 12 s (bands at 20 k-points) and 20 s (bands at 60 k-points) on 16 vCPUs (AMD EPYC).", "r²SCAN+SOC single point with band energies (48 atoms, 24 k-points, with a search for the band edges over many further k-points): 64 s on 16 vCPUs (AMD EPYC).", "Together these used 32 vCPU-minutes."]}}